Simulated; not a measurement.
{"formula": "FeRh3Ga4", "space_group": "P4/mmm", "property": "plasma frequency and Fermi velocity", "method": {"name": "r²SCAN", "program": "The DFT code and BoltzTraP2 26.3.1", "known_error": "In our tests on 28 metals, its plasma frequencies missed the measured ones by 13% in the median and were mostly too high, most of all in the magnets Fe and FeSn, at 1.7 and 2.6 times the measured."}, "notes": ["BoltzTraP2 interpolated the bands from 1125 irreducible k-points. The sums over the Fermi surface are at 300 K, without spin–orbit coupling. The plasma frequency is Drude's, unscreened. All electrons are taken to have one mean free path λ, which isn't calculated. Correlations that make electrons heavier are left out.", "These are the figures of the magnetic order that is given, and can change much with that order.", "The remaining notes are on the crystal's structure and ground state.", "r²SCAN puts the magnetic metals Cr, Fe and Co too low in energy beside many of their compounds, so one that has been made can seem unstable, most of all where that element is among its competing phases.", "r²SCAN can give a metal moments that are too large, or that the real one lacks, and can choose the wrong order."], "caution": "The crystal's structure or ground state is in some doubt; see the notes after the results.", "structure": {"cell": {"a": 2.965, "c": 12.155}, "sites": [["Fe", "1a", 0, 0, 0], ["Rh", "1b", 0, 0, 0.5], ["Rh", "2g", 0, 0, 0.2499], ["Ga", "2h", 0.5, 0.5, 0.1217], ["Ga", "2h", 0.5, 0.5, 0.3736]], "relaxed_in": "r²SCAN", "starting_structure": "a calculated one from the Alexandria database"}, "values": {"plasma_frequency_eV": 3.4, "rms_fermi_velocity_1e5_m_per_s": 4.31, "resistivity_times_mean_free_path_1e-16_ohm_m2": 21.5, "lowest_plasma_frequency_eV": 3.15, "highest_plasma_frequency_eV": 3.52, "resistivity_times_mean_free_path_along_best_axis_1e-16_ohm_m2": 19.7, "resistivity_times_mean_free_path_along_worst_axis_1e-16_ohm_m2": 26.3}, "ground_state": {"method": "r²SCAN", "program": "dft", "energy_above_hull_meV_per_atom": 55, "magnetic_order": "antiferromagnetic"}, "notes_on_the_results": {"notes": ["The plasma frequency is 3.52 eV in the ab plane and 3.15 along c, with a root mean square of 3.40. On their own k-mesh, these sums have 0.32 states per eV and atom at the Fermi level.", "The resistivity times λ is 19.7 × 10⁻¹⁶ Ω m² in the ab plane and 26.3 along c, with a harmonic mean of 21.5.", "The remaining notes are on the crystal's structure and ground state.", "In its magnetic order, a distortion strains the crystal by up to 0.6%, which is averaged out in the structure that is given."]}, "run_times": {"this_property": ["r²SCAN single point with band energies, 9 runs (16 atoms, 400 k-points, spin-polarised): from 35 s (bands at 77 k-points) to 95 s (bands at 442 k-points) on 16 vCPUs, summing to 10 min.", "BoltzTraP2, band interpolation and Boltzmann transport, 4 runs (16 atoms, 20 bands): from 4 s (77 irreducible k-points) to 11 s (1,125 irreducible k-points) on 4 vCPUs (AMD EPYC), summing to 28 s.", "Together these used 2.7 vCPU-hours."]}}